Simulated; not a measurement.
{"fragment": "Co(tmeda)", "formula": "CoC6H16N2", "covered_by": "Co*, 3 in the cell, or 2.7 a nm²", "abbreviations": {"tmeda": "tetramethylethylenediamine, C6H16N2"}, "face": "CoSi₂(111)", "about": "Part of a network of reactions for the thermal atomic layer deposition of CoSi2 on itself. The slab was cut from the crystal at rev-vdW-DF2's lattice (a = 5.349 Å), and is 10.7 Å thick, with its lowest 50% of atoms held and Si outermost. In rev-vdW-DF2 it had the lowest surface energy of 18 endings of 9 low-index faces that aren't polar, each in its smallest cell, at chemical potentials midway between those of the film's equilibria with its two neighbouring solids. In rev-vdW-DF2's tests of this slab with Cl, CO and an adatom, a finer k-mesh than the energies' moved an energy of adsorption by up to 0.02 eV (1.6%), a wider cell (where the site was the same) by 0.01 eV (1.2%), and more held layers by 0.09 eV (7.5%), where the percentages are of those energies' mean size.", "method": "Plane-wave PAW DFT in our DFT code. rev-vdW-DF2 made the structures and vibrations, from starts that learned potentials proposed, and r²SCAN+rVV10, optB88-vdW and RPBE are single points on those structures. optB88-vdW is close kin to rev-vdW-DF2, so their agreement shows little. RPBE has no dispersion, so it binds large fragments too weakly, to the slab and to each other. A star marks what is adsorbed. Energies are electronic, with no zero-point energy unless they say so. PET-MAD ran with D3 dispersion. The slab is Co36Si72, with its lowest 54 atoms held, in a cell of 1.12 nm² by 30 Å, with a dipole correction. Its k-mesh is 2×2 shifted for structures and 3×3 shifted for energies, which are extrapolated from a Gaussian smearing of 0.2 eV. Each energy had a search for lower electronic states. rev-vdW-DF2's also tested for a magnet, and the other methods have spin only where it found one. But r²SCAN+rVV10, which favours magnets, was tried with spin on this layer in any case. In a bond or a structure the slab's atoms are marked (s) and the layer's (l), and z is from the slab's highest atom under the layer alone. Atoms count as bonded within 1.22 times the sum of their covalent radii plus 0.1 Å, and hollows of different stacking aren't told apart. Wavenumbers are with the slab held still, so by the reduced mass the stretch of a bond to one of its atoms is too low, by up to about half where that atom is much the lighter. The layer is held still too, so the stretch of a heavy atom's bond to one of its light atoms can be several times too low. The layer serves as the surface. Its atoms stay near their places in the lowest arrangement found in which all touch the slab, and none of the slab's moves by over about 1.8 Å. Each energy is taken against that layer alone. Whatever the equation names is added to the whole layer. Whether such a layer would form, or last at a process's temperature, isn't tested here.", "the_layer_alone_in_rev-vdW-DF2": {"copies_by_their_bonds": {"Co to 3 Co and 4 Si": 3}}, "known_errors": ["Against 9 binding energies of H, O and small molecules on Ru, Rh and Ir, derived from measurements, the mean absolute error was 0.33 eV (29% of the mean size) in rev-vdW-DF2, 0.49 (43%) in r²SCAN+rVV10, 0.33 (29%) in optB88-vdW and 0.29 (25%) in RPBE. In rev-vdW-DF2, all of them were too strong. RPBE's error is mostly that of NH₃ and two alkanes, which it binds too weakly or not at all. In rev-vdW-DF2, 7 differences between them of over 0.2 eV (0.61 on average) were 25% off, and 100% had the right sign. So rev-vdW-DF2 missed our pass mark (0.2 eV and 25%, with differences under 50% off and 85% right in sign). Trends between faces are barely tested. No measured case had a halogen, a precursor or a large ligand, or was on Mo or a compound.", "In all 26 whole reactions that were checked against tabulated enthalpies (of metal halides, carbonyls and RuO₄), all four methods put the way from the gaseous precursor to the film too far uphill, by a mean 1.6 to 1.9 eV a molecule (47% to 57% of the mean size). Their spread doesn't show this error, and how it's shared among the steps is unknown.", "That check is of clean faces. Among spectators only two values were checked, water's binding among O on Ru and CO's barrier to burning among O on Rh (with 0.44 of a layer, against the measured 0.5), and the mean absolute error was 0.18 eV (20% of the mean size) in rev-vdW-DF2, 0.33 (37%) in r²SCAN+rVV10, 0.18 (21%) in optB88-vdW and 0.27 (30%) in RPBE. These are too few for a pass.", "A lower arrangement may exist. A fragment that is no step's reactant has seldom had such a start.", "Of 161 random states and tops on covered faces, a search twice as long from another seed found one lower by over 0.1 eV for 29 (18%), by 1.12 eV at most, and only a higher one for 25. It found one for 1 of the 2 that had none.", "In 14 random cases with no spin in the narrower cells, VASP's r²SCAN+rVV10 gave the saddles' heights over their two ends within 0.008 eV of this program's on average (1.0% of their mean size), and 0.04 eV at worst."], "search": "The learned potential PET-MAD relaxed 112 starts, and then 96 changes to the lowest. Another learned potential relaxed the lowest again, with more starts. DFT relaxed 5 of the proposed structures.", "reaction": "Co(solid) + 6 CH4(g) + 2 NH3(g) → Co(tmeda)* + 7 H2(g)", "its_energy_eV": {"covered": {"rev-vdW-DF2": 3.48, "r²SCAN+rVV10": 4.32, "optB88-vdW": 3.39, "RPBE": 6.52, "range": "3.13 eV, 71% of their mean size (0.93 eV without RPBE)", "signs": "agree"}, "clean": {"rev-vdW-DF2": 3.73, "r²SCAN+rVV10": 4.39, "optB88-vdW": 3.65, "RPBE": 6.59}}, "rise_from_the_clean_face_eV": {"rev-vdW-DF2": -0.25, "r²SCAN+rVV10": -0.06, "optB88-vdW": -0.26, "RPBE": -0.07, "range": "0.20 eV, 125% of their mean size (0.20 eV without RPBE)", "signs": "agree"}, "in_rev-vdW-DF2": {"bonded": "Co to 3 Co and 4 Si; N to 1 Co", "bonded_on_the_clean_face": "Co to 3 Co and 4 Si; N to 1 Si", "bonds_to_the_slab_Å": {"Co1–Si(s)": [2.25, 2.29, 2.31, 2.32], "Co1–Co(s)": [2.56, 2.59, 2.7], "N17–Co(l)": [2.1]}, "own_bonds_Å": {"Co1–N6": 2.1, "C2–N6": 1.48, "N6–C7": 1.49, "N6–C11": 1.5, "C11–C14": 1.53, "C14–N17": 1.49, "N17–C18": 1.49, "N17–C22": 1.48}, "bader_charge_e": 0.04, "bader_charges_e": {"Co1": -0.08, "C2": 0.29, "N6": -0.92, "C7": 0.29, "C11": 0.28, "C14": 0.29, "N17": -0.92, "C18": 0.28, "C22": 0.29}, "work_function_eV": {"the_layer_alone": 4.92, "with_it": 3.26}, "wavenumbers_cm-1": "61 61 74 138 149 178 179 181 214 221 228 256 278 286 308 316 337 341 349 441 457 465 483 528 791 810 862 958 966 994 1004 1040 1059 1082 1090 1117 1135 1164 1168 1213 1216 1273 1296 1332 1376 1385 1394 1410 1411 1420 1422 1424 1429 1432 1438 1442 1443 1450 1458 2861 2873 2876 2879 2883 2889 2946 2970 2990 2995 3008 3010 3035 3036 3047 3048", "moment_of_the_cell_μB": {"the_layer_alone": 2.09, "with_it": 0}, "structure_Å": "Co1 0.00 0.00 0.29; C2 -1.15 -0.13 3.01; H3 -1.68 -1.01 2.62; H4 -1.06 -0.19 4.11; H5 -1.75 0.75 2.75; N6 0.18 0.00 2.38; C7 0.75 1.30 2.82; H8 0.74 1.37 3.92; H9 1.78 1.40 2.46; H10 0.16 2.12 2.39; C11 1.12 -1.06 2.86; H12 1.44 -0.80 3.89; H13 2.00 -1.02 2.20; C14 0.53 -2.47 2.86; H15 0.19 -2.73 3.89; H16 -0.35 -2.53 2.20; N17 1.46 -3.54 2.40; C18 0.76 -4.83 2.64; H19 0.51 -4.92 3.72; H20 -0.15 -4.88 2.04; H21 1.42 -5.66 2.35; C22 2.70 -3.54 3.21; H23 3.24 -2.59 3.08; H24 3.35 -4.35 2.86; H25 2.46 -3.68 4.28; Si(s) 0.14 -0.06 -1.99; Co(s) 2.00 -1.15 -1.11; Co(s) 0.08 2.16 -1.13; Co(s) -1.82 -1.11 -1.12; Si(s) 0.05 -2.22 -0.37; Si(s) -1.86 1.10 -0.35; Si(s) 1.94 1.10 -0.32; Co(l) 1.90 -3.38 0.35"}, "doubts": ["Some of these results are doubtful; see the notes after them."], "notes_on_the_results": {"doubts": ["Co(tmeda)* has a moment in r²SCAN+rVV10 that differs from rev-vdW-DF2's by over 2 μB, so that energy may include the slab's own magnetism.", "The layer alone has a moment in r²SCAN+rVV10 that differs from rev-vdW-DF2's by over 2 μB, so that energy may include the slab's own magnetism."]}, "run_times": ["a search for a fragment's layers with the learned potential PET-MAD (134 atoms): 1,951 s on 16 vCPUs (AMD EPYC).", "anneals by molecular dynamics, and relaxations with a learned potential, and not DFT (111 atoms): 130 s on one shared H100.", "relaxations with a learned potential, and not DFT, 2 runs (111 to 136 atoms): 1 to 21 s each on one shared H100.", "rev-vdW-DF2 relaxation of a slab in our DFT code, 8 runs (111 to 136 atoms): 163 to 2,036 s each on 16 vCPUs (AMD EPYC, Intel Xeon).", "rev-vdW-DF2 single point on a slab in our DFT code, with a search for lower electronic states, 2 runs (111 atoms): 543 to 861 s each on 32 vCPUs (AMD EPYC, Intel Xeon).", "a search for a fragment's poses with the learned potential PET-MAD (136 atoms): 1,387 s on 16 vCPUs (AMD EPYC).", "r²SCAN+rVV10 single point on a slab in our DFT code, with a search for lower electronic states, 2 runs (111 to 136 atoms): 381 to 1,113 s each on 32 vCPUs (Intel Xeon).", "optB88-vdW single point on a slab in our DFT code, with a search for lower electronic states (111 atoms): 304 s on 32 vCPUs (Intel Xeon).", "RPBE single point on a slab in our DFT code, with a search for lower electronic states (111 atoms): 475 s on 32 vCPUs (Intel Xeon).", "rev-vdW-DF2 single point on a slab in our DFT code, with a search for lower electronic states, 2 runs (111 to 136 atoms): 693 to 945 s each on 16 vCPUs (AMD EPYC, Intel Xeon).", "rev-vdW-DF2 force constants of an adsorbate by finite differences in our DFT code, 5 runs (136 atoms): 653 to 887 s each on 16 vCPUs (AMD EPYC, Intel Xeon).", "r²SCAN+rVV10 single point on a slab in our DFT code, with a search for lower electronic states (136 atoms): 469 s on 16 vCPUs (AMD EPYC).", "optB88-vdW single point on a slab in our DFT code, with a search for lower electronic states (136 atoms): 168 s on 16 vCPUs (Intel Xeon).", "RPBE single point on a slab in our DFT code, with a search for lower electronic states (136 atoms): 111 s on 16 vCPUs (Intel Xeon)."]}